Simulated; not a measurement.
{"formula": "C5H6N4O", "space_group": "P2_1", "property": "effective masses", "method": {"name": "r²SCAN+rVV10 without spin–orbit coupling or phonons, as the bare bands' conductivity masses, averaged over each edge's carriers at 300 K", "program": "The DFT code and BoltzTraP2 26.3.1"}, "notes": ["A carrier's mass is the harmonic mean over directions.", "The distance to the next band is the least at one k-point, among the states within 0.1 eV of the edge.", "A density-of-states mass gives the effective density of states at 300 K, and can lie under the conductivity mass where a band isn't parabolic.", "Values are capped at 50 mₑ. A heavier mass is only rough, and the interpolation's noise can make it far too light.", "Coordinates of k are in the reciprocal axes of the conventional cell.", "The remaining notes are on the crystal's structure and ground state.", "In a crystal of molecules, the gap in r²SCAN+rVV10 was typically 35 to 45% narrower than by G₀W₀ in our tests."], "values": {"electron_mass_mₑ": 6.7, "electron_masses_by_direction_mₑ": {"at 2° from the normal to the bc plane": 4.3, "along b": 8.6, "at 2° from c": 10}, "electron_density_of_states_mass_mₑ": 4.6, "effective_density_of_conduction_states_at_300_K_per_cm3": 2.5e+20, "conduction_bottom_at": "zone-boundary point k = (0.5, 0, 0)", "distance_to_the_next_conduction_band_eV": 0.0, "hole_mass_mₑ": 21, "hole_masses_by_direction_mₑ": {"at 3° from a": 12, "along b": 26, "at 3° from the normal to the ab plane": "over 50"}, "hole_density_of_states_mass_mₑ": 10, "effective_density_of_valence_states_at_300_K_per_cm3": 8.4e+20, "valence_top_at": "Γ", "distance_to_the_next_valence_band_eV": 0.0}, "structure": {"cell": {"a": 3.581, "b": 10.426, "c": 14.849, "beta": 93.48}, "sites": [["C", "2a", 0.007, 0, 0.3507], ["C", "2a", 0.1042, 0.8212, 0.4367], ["C", "2a", 0.1345, 0.2496, 0.9344], ["C", "2a", 0.1569, 0.1734, 0.011], ["C", "2a", 0.1631, 0.558, 0.7323], ["C", "2a", 0.1877, 0.0731, 0.4194], ["C", "2a", 0.2681, 0.8947, 0.5062], ["C", "2a", 0.391, 0.0901, 0.8534], ["C", "2a", 0.4138, 0.0134, 0.9311], ["C", "2a", 0.4789, 0.5455, 0.2336], ["H", "2a", 0.0191, 0.3461, 0.9357], ["H", "2a", 0.0578, 0.3182, 0.3035], ["H", "2a", 0.0564, 0.2063, 0.0745], ["H", "2a", 0.0775, 0.7179, 0.4434], ["H", "2a", 0.2288, 0.1753, 0.4105], ["H", "2a", 0.2717, 0.3831, 0.7902], ["H", "2a", 0.3183, 0.2028, 0.7001], ["H", "2a", 0.3669, 0.8531, 0.5702], ["H", "2a", 0.4368, 0.5156, 0.8533], ["H", "2a", 0.4792, 0.8051, 0.8046], ["H", "2a", 0.5049, 0.5846, 0.3678], ["H", "2a", 0.4705, 0.4174, 0.0707], ["O", "2a", 0.1929, 0.4006, 0.3165], ["O", "2a", 0.3664, 0.7193, 0.8176], ["N", "2a", 0.0285, 0.3731, 0.6407], ["N", "2a", 0.1914, 0.6827, 0.7349], ["N", "2a", 0.2516, 0.2087, 0.8557], ["N", "2a", 0.299, 0.0544, 0.0093], ["N", "2a", 0.2937, 0.4794, 0.7981], ["N", "2a", 0.3149, 0.0213, 0.497], ["N", "2a", 0.3152, 0.4338, 0.2321], ["N", "2a", 0.4769, 0.1229, 0.6946]], "relaxed_in": "r²SCAN+rVV10", "starting_structure": "a measured one from the Crystallography Open Database"}, "ground_state": {"method": "r²SCAN+rVV10", "program": "dft", "energy_above_hull_meV_per_atom": 293, "magnetic_order": "none"}, "notes_on_the_results": {"notes": ["Holes, whose edge lies at Γ: 11.7 mₑ at 3° from a, 25.8 along b and 54 at 3° from the normal to the ab plane, with a harmonic mean of 21.0. Their density-of-states mass, with all bands and valleys, is 10.4 mₑ. At the edge's own wavevector, the next band lies 0.03 eV lower. Among the states within 0.1 eV of the edge, that vertical distance falls to zero.", "The remaining notes are on the crystal's structure and ground state.", "Its volume ends 8% smaller than in the measured structure from which it began. The calculation leaves out thermal and zero-point expansion.", "Another structure of this formula, a measured one (COD 2239991) in space group P2_1/c, made of separate C₅H₆ON₄ molecules whose atoms are bonded differently, lies 11 meV per atom below the crystal."], "on_the_method": {"known_error": "We have no test on crystals of molecules or on bands as narrow as its electrons' and holes', whose masses depend strongly on the functional, and whose real carriers often hop as small polarons."}}, "run_times": {"this_property": ["r²SCAN+rVV10 single point with band energies, 4 runs (64 atoms, 20 k-points): from 29 s (bands at 38 k-points) to 2.7 min (bands at 320 k-points) on 16 vCPUs (Intel Xeon), summing to 6.6 min.", "BoltzTraP2, band interpolation and Boltzmann transport (64 atoms, 8 bands, 144 irreducible k-points): 2 s on 4 vCPUs (AMD EPYC).", "Together these used 1.8 vCPU-hours."]}}